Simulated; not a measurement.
{"formula": "CsLaNb2O7", "space_group": "P4/mmm", "property": "quasiparticle band gap", "method": {"name": "G₀W₀ from r²SCAN, without phonons or spin–orbit coupling, but for the values that name the coupling", "program": "dft", "known_error": "In our tests on 47 oxides of early transition metals, G₀W₀ from r²SCAN was nearly always too wide: by 0.3 eV on average against ten band gaps, and by 1.2 against 37 edges of absorption. With Ti, V or Cr that is probably partly because our basis is incomplete."}, "notes": ["For the gap with spin–orbit coupling, each band edge is moved as the coupling moves it in r²SCAN.", "Excitons absorb light below this gap: by some tens of meV in a covalent semiconductor, by up to several tenths of an eV in an oxide, and by 1 to 4 eV where molecular ions or separate groups, such as NO₂⁻ or VO₄³⁻, hold them.", "The DFT code gives the quasiparticle levels, and our own scripts extrapolate them in plane waves and k-points and interpolate them onto a denser mesh of k-points."], "caution": "Some of these results are doubtful; see the notes after them.", "values": {"band_gap_eV": 3.41, "gap_type": "indirect", "valence_top_at": "M", "conduction_bottom_at": "Z", "least_direct_gap_eV": 3.69, "least_direct_gap_at": "Γ", "numerical_error_eV": 0.08, "quasiparticle_weight_at_valence_top": 0.75, "quasiparticle_weight_at_conduction_bottom": 0.8, "gap_between_the_same_states_in_r²SCAN_eV": 2.08, "gap_between_the_same_states_with_bare_exchange_eV": 12.4, "band_gap_with_spin_orbit_eV": 3.41, "least_direct_gap_with_spin_orbit_eV": 3.65}, "structure": {"cell": {"a": 3.902, "c": 11.356}, "sites": [["Cs", "1a", 0, 0, 0], ["La", "1b", 0, 0, 0.5], ["Nb", "2h", 0.5, 0.5, 0.3002], ["O", "1d", 0.5, 0.5, 0.5], ["O", "2h", 0.5, 0.5, 0.1441], ["O", "4i", 0, 0.5, 0.3372]], "relaxed_in": "r²SCAN", "starting_structure": "a measured one from the Crystallography Open Database"}, "ground_state": {"method": "r²SCAN", "program": "dft", "energy_above_hull_meV_per_atom": 10, "band_gap_eV": 2.08, "magnetic_order": "none"}, "notes_on_the_results": {"notes": ["In r²SCAN the conduction-band bottom is at Γ, where G₀W₀'s band is too near its own bottom to tell which is lower.", "On 72 k-points, with the screening and the empty bands cut off at 100 eV, G₀W₀'s gap is an unconverged 3.12 eV. Extrapolating the mesh, from 36 and 72 points, changes that by 0.00 eV. Extrapolating the basis, by runs with harder PAW files and cutoffs of up to 260 eV on a coarser mesh, and by a remainder that is fitted to higher cutoffs in small cells, changes it by +0.29 eV. The numerical error is about ±0.08 eV, mostly from the basis.", "Spin–orbit coupling changes r²SCAN's gap by under 0.02 eV."]}, "run_times": {"this_property": ["G₀W₀@r²SCAN quasiparticle energies with their ground state, 6 runs (11 atoms): from 14 s (4 k-points, 437 bands, 100 eV screening cutoff) to 2.7 min (4 k-points, 1,690 bands, 260 eV screening cutoff) on 4 vCPUs (Intel Xeon), summing to 6.3 min.", "G₀W₀@r²SCAN quasiparticle energies with their ground state (11 atoms, 72 k-points, 437 bands, 100 eV screening cutoff): 31 s on 16 vCPUs (Intel Xeon).", "r²SCAN single point with band energies, 2 runs (11 atoms, 50 k-points): 9 s (bands at 9 k-points) and 9 s (bands at 8 k-points) on 4 vCPUs (Intel Xeon).", "r²SCAN+SOC single point with band energies (11 atoms, 50 k-points, with a search for the band edges over many further k-points): 7 s on 16 vCPUs (AMD EPYC).", "Together these used 37 vCPU-minutes."]}}